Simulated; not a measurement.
{"formula": "VWCrMn", "space_group": "F-43m", "property": "magnetic ground state among collinear orders", "method": {"name": "r²SCAN", "program": "dft", "known_error": "On metals of V to Ni other than oxides and halides in our tests, it told rightly whether a magnet has a net moment or is an antiferromagnet in 82 of 96, made strong magnets' net moments 14% too large on average, and gave moments to 13 of 22 that have no magnetic order. Its competing phases and elements may have used any of our builds. Put on one zero, their energies agreed within 0.13 meV per atom in nine of ten, but about one magnetic run in fifty ended in another state."}, "notes": ["The moments are spins alone, and a site's is that within a sphere whose radius is about 0.4 of its atom's shortest bond.", "The values with spin–orbit coupling rest on a further run, with no atom moved and the spins started along c. All the others leave it out.", "Moments that are too large can reverse the polarisation's sign, as they do in iron.", "r²SCAN puts the magnetic metals Cr, Fe and Co too low in energy beside many of their compounds, so one that has been made can seem unstable, most of all where that element is among its competing phases.", "In our tests r²SCAN made most magnetic metals' net moments too large, a few by over half. A weak moment can be several times too large, and even a large one may not be real."], "caution": "Some of these results are doubtful; see the notes after them.", "structure": {"cell": {"a": 5.912}, "sites": [["V", "4a", 0, 0, 0], ["W", "4b", 0.5, 0.5, 0.5], ["Cr", "4c", 0.25, 0.25, 0.25], ["Mn", "4d", 0.75, 0.75, 0.75]], "relaxed_in": "r²SCAN", "starting_structure": "a calculated one from the Alexandria database"}, "values": {"magnetic_order": "ferrimagnetic", "kind_of_order_is_decided_in_this_method": true, "net_moment_μB_per_formula_unit": 0.29, "magnetisation_T": 0.065, "site_moments_μB": {"V": -1.1, "W": -0.38, "Cr": 0.92, "Mn": 1.16}, "spin_polarisation_at_fermi_level_percent": -17, "with_spin_orbit": {"sizes_of_spin_moments_μB": {"V": 1.1, "W": 0.38, "Cr": 0.91, "Mn": 1.16}, "net_spin_moment_μB_per_formula_unit": 0.29}, "without_it_on_the_same_k_points": {"sizes_of_spin_moments_μB": {"V": 1.11, "W": 0.38, "Cr": 0.93, "Mn": 1.17}, "net_spin_moment_μB_per_formula_unit": 0.29}, "list_of_orders": [{"order": "the ground state's order (spins opposed in all of the Cr–V pairs at 2.56 Å)", "energy_meV_per_magnetic_atom": 0}, {"order": "no moments", "energy_meV_per_magnetic_atom": 18.1}]}, "ground_state": {"method": "r²SCAN", "program": "dft", "energy_above_hull_meV_per_atom": 137}, "notes_on_the_results": {"notes": ["By their coarse meshes of k-points, the list's energies can be several meV off.", "The polarisation is averaged over about 0.1 eV, and is negative since it favours the minority spin.", "Spins are opposed in all of the Cr–V pairs at 2.56 Å and in all of the Mn–V pairs at 2.56 Å.", "This is the lowest state found from 17 collinear starts. The list's distances and energies, per V or Cr or Mn atom, are from rougher runs with fewer k-points, on the structure relaxed from parallel spins. Some spins of a parallel start turned over by themselves, so there is no relaxed parallel state to compare with."]}}